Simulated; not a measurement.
{"formula": "MnNi4", "space_group": "I4/m", "property": "magnetic moments under pressure", "method": {"name": "r²SCAN, from cells of slightly less and more volume with the shape and atoms relaxed, at 0 K", "program": "dft", "known_error": "In our tests of r²SCAN on three strongly magnetic metals, the net moment's fall with pressure was within 12% of the measured one in two of them, but three times too small in YFe₂, and in 29 crystals whose d ln m/d ln V was 1 or more, another meta-GGA found no magnetic order in half, and typically differed by a factor of two in the rest."}, "notes": ["The remaining notes are on the crystal's structure and ground state.", "r²SCAN can give a metal moments that are too large, or that the real one lacks, and can choose the wrong order."], "structure": {"cell": {"a": 5.593, "c": 3.552}, "sites": [["Mn", "2a", 0, 0, 0], ["Ni", "8h", 0.195, 0.4027, 0]], "relaxed_in": "r²SCAN", "starting_structure": "a calculated one from the Alexandria database"}, "values": {"log_moment_slope_with_log_volume": 0.57, "hydrostatic_bulk_modulus_GPa": 188}, "ground_state": {"method": "r²SCAN", "program": "dft", "energy_above_hull_meV_per_atom": 54, "magnetic_order": "ferromagnetic"}, "notes_on_the_results": {"notes": ["With 2% less and more volume (steps of 0.02 in ln V), and the shape and atoms relaxed, in the same magnetic order, the pressure changes by +3.95 and −3.58 GPa, which is a bulk modulus of 188 GPa. Each 1% of volume changes a by 0.33% and c by 0.33%.", "The integral of the spin density's size, which is 1.46 μB per atom, changes by −1.13% when squeezed and by +1.14% when stretched, so d ln m/d ln V is 0.57. The net moment changes by −0.059 and +0.059 μB per formula unit."]}, "run_times": {"this_property": ["r²SCAN relaxation in a fixed cell, 7 runs (5 atoms, 2,048 k-points, spin-polarised): from 15 s (1 step) to 24 s (3 steps) on 16 vCPUs (AMD EPYC), summing to 2.3 min."]}}